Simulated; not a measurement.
{"formula": "Y4Se3", "space_group": "R-3m", "property": "orbital make-up of the electronic states", "method": {"name": "r²SCAN+rVV10, with Löwdin's projections of the states", "program": "our DFT code", "known_error": "In our tests on 61 crystals, our DFT code and VASP agreed within 0.05 eV on a centre and 1 point on a share nine times in ten, but another choice of orbitals often changes a share by 10 to 60% of itself, and typically moves a centre by 0.1 eV, or by 0.3 for an early metal's d and 0.7 for a metal's p."}, "notes": ["Our DFT code projects the states on free atoms' orbitals, made orthogonal by Löwdin's method, and our own script averages over energy, so counts and shares are approximate.", "A shell's centre is the mean energy of the middle 80% of its filled states, over all its element's atoms, and its marks are the means around their 10% and 90% points. Its count includes its share of the bonds, so a formally empty shell has one too.", "Energies are from the Fermi level, and states are counted down to −17 eV. A shell may have gaps between its marks, so its centre is a mean and needn't be a level. Weight in a distant band can pull a mark far out, and the centre too.", "Densities of states are of both spins, and are converged to about 5%, except beside narrow peaks and in dips. Those at the Fermi level are averaged over about 0.1 eV, so beside a steep edge they take in its tail.", "The rest of the states lies in shells that aren't named, such as most elements' outer s, or in no orbital, as between the atoms. Most metals' empty p shells aren't projected on, so their neighbours' counts and shares take in part of that weight.", "The d shell of Y is wide enough to take in part of the neighbours' states, so its weight in the filled states and at the Fermi level can be too high.", "These states are calculated without spin–orbit coupling, which would split Se 4p."], "structure": {"cell": {"a": 3.954, "c": 39.534}, "sites": [["Y", "6c", 0, 0, 0.1306], ["Y", "6c", 0, 0, 0.3786], ["Se", "3a", 0, 0, 0], ["Se", "6c", 0, 0, 0.2465]], "relaxed_in": "r²SCAN+rVV10", "starting_structure": "a calculated one from the Alexandria database"}, "values": {"filled_shells": {"Y 4d": {"electrons_per_atom": 2.2, "centre_eV": null, "lower_mark_eV": null, "upper_mark_eV": -0.4}, "Se 4p": {"electrons_per_atom": 4.6, "centre_eV": -5.24, "lower_mark_eV": -6.4, "upper_mark_eV": -4.3}}, "states_at_the_fermi_level_per_eV_per_atom": 0.43, "mean_states_per_eV_per_atom_in_ranges_from_the_fermi_level": {"−1.5 to 0 eV": 0.44, "−0.3 to 0 eV": 0.37, "0 to 0.3 eV": 0.82, "0 to 1.5 eV": 0.76}, "shares_at_the_fermi_level_percent": {"Y 4d": 81, "Se 4p": 6, "the rest": 12}, "states_at_the_fermi_level_per_eV_per_atom_of_its_element": {"Y 4d": 0.61, "Se 4p": 0.063}}, "ground_state": {"method": "r²SCAN+rVV10", "program": "our DFT code", "energy_above_hull_meV_per_atom": 22, "magnetic_order": "none"}, "notes_on_the_results": {"notes": ["Part of Y 4d lies far down, among the s bands, which pull its lower mark down to −9.4 eV, and can pull its centre too, which comes out at −2.96 eV, so neither is given as a value.", "Within 1.5 eV of the Fermi level the density of states, per eV and atom and averaged over about 0.1 eV, is highest (0.96) at the upper end of that range. Within 1.5 eV of the Fermi level it is lowest (0.21) at −1.45 eV."]}, "run_times": {"this_property": ["Our DFT code, r²SCAN+rVV10 single point with density of states (7 atoms, 10×10×10 k-mesh, 19×19×19 k-mesh for the density of states): 33 s on 16 vCPUs (AMD EPYC)."]}}